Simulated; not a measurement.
{"material": "amorphous SiO₂/largely crystalline HfO₂ with an oxide layer of 75% Te and 25% Sr", "family": "dipole layers between amorphous silica and largely crystalline hafnia", "design": {"dopant": "Sr", "codopant": "Te", "share": 75}, "added_cations_1e14_per_cm2": {"Sr": 1.81, "Te": 5.44}, "method": "Learned potentials made this structure. NEP89 quenched the two films, and PET-MAD relaxed them, and then, with every mass set to 25 u, melted the middle of the stack at 5000 K, held it at 3200 K for 4.5 ps, cooled it to 1400 K in 9 ps and then to 100 K, and relaxed it. r²SCAN at 500 eV (PAW, Γ point, dipole correction) then relaxed it for up to 12 steps, towards 0.12 eV/Å. Atoms tagged 0 stayed where the potentials put them, and those tagged 2 moved as one body. The undoped stacks' and crystalline oxides' values were calculated beforehand in the DFT code, with the same PAW files. A threshold shift is the vacuum step of a blank, which is the same stack with a layer of HfO₂, less this stack's.", "check_against_measurements": "This method missed its check: for six elements, differences between mean shifts were 0.32 V off, where 0.25 was allowed and predicting no change gives 0.44. That supports a large change's direction, and not its size. The other quantities are unchecked. Measured with Sr alone, in other stacks: the most negative of five caps of unknown dose (Kirsch et al., Applied Physics Letters, 2008), whose shifts were 0.25 to 0.6 V in size (Sivasubramani et al., VLSI Symposium 2007). No measured shift was compared for Te.", "limits": "There is no silicon channel, gate metal or fixed charge, and the layer was put at the interface by hand. The potentials have no explicit long-range electrostatics. PET-MAD's energies favour large dipoles more than r²SCAN's do, so it probably exaggerates differences between layers. The slab's free faces can set its gap. The melt's height is fixed by an assumed volume for each oxide, which the added thickness mostly repeats.", "note": "This is one small glass. Its step scatters from glass to glass by 0.6 to 1.2 V, depending on the layer, so only the mean of many is a prediction. A state's shares are as the DFT code divides it among the atoms, and another division would give other shares.", "zero_of_the_shifts": "The blank only adds HfO₂ to HfO₂, which should shift nothing, yet its vacuum step lies 0.26 ± 0.05 V from that of the stack with no layer, for an unknown cause. So the zero of these shifts is unsure by about that much, and those from the blank were mostly more negative than the measured ones.", "threshold_shift_of_all_cells_V": {"mean": -0.873, "standard_error": 0.079, "cells": 127, "mean_from_the_stack_with_no_layer": -0.61}, "r2SCAN": {"vacuum_step_hafnia_less_silica_eV": 0.872, "slab_gap_eV": 2.866, "highest_filled_state_shares": {"O": 0.83, "Si": 0.0, "Hf": 0.03, "Te": 0.14, "Sr": 0.0}, "lowest_empty_state_shares": {"O": 0.44, "Si": 0.01, "Hf": 0.04, "Te": 0.52, "Sr": 0.0}, "threshold_shift_V": -1.326, "largest_force_left_eV_per_angstrom": 0.376, "dopants": {"Sr": {"effective_coordination_number": 4.68, "oxygen_bond_angstrom": 2.505, "share_of_its_oxygens_on_Si": 0.6, "share_of_its_oxygens_on_Hf": 0.2}, "Te": {"effective_coordination_number": 3.21, "oxygen_bond_angstrom": 1.908, "share_of_its_oxygens_on_Si": 0.21, "share_of_its_oxygens_on_Hf": 0.53}}, "Si_O_Si_bridges": 46, "oxygens_on_one_Si": 5, "O_O_bonds": 0}, "structure_from_the_learned_potentials": {"cell_angstrom": [10.5, 10.5, 30.0], "elements": "O O Si Si Si O O O Si O O Si O O Si O Si O Si Si O O O O O Si O Si O O O O Si O Si Si O O Si O O O O Si O O O O O O Si O O Si O O O O O O Si O Si O Si Si O O O Si Si O O O O O O O Hf O O Hf O Hf O Hf Hf O Hf O Hf Hf O O Hf O O O Hf O O O O O O Hf O O Hf O O Hf O O Hf O Hf O Hf O Hf Hf Hf O Hf O Hf O O O Hf O O O O O O O O O Hf O O Hf Te Sr O Te O Te O O Te Te O O O O O O O O O Te Sr O", "tags": "1110001110011001101110100001111000000010001001111010111100111110101110002211112111212211122112112221222112211121111121111221221112121211221111121111111111111111111111", "positions_angstrom": [[4.567, 9.075, 10.387], [9.549, 0.651, 10.736], [1.056, 6.604, 10.979], [5.177, 0.056, 6.861], [10.236, 8.836, 7.247], [8.065, 0.122, 8.56], [3.128, 3.175, 12.242], [1.605, 10.372, 10.375], [6.633, 2.424, 10.611], [1.141, 4.42, 7.641], [4.697, 5.555, 5.68], [1.671, 3.371, 11.579], [3.673, 8.624, 17.194], [2.021, 5.082, 5.276], [1.091, 3.98, 6.074], [0.698, 8.157, 11.554], [3.789, 8.159, 11.494], [6.965, 6.523, 6.824], [9.035, 9.969, 9.711], [4.829, 4.61, 9.477], [1.021, 6.303, 9.336], [5.476, 10.496, 8.424], [8.079, 6.639, 9.249], [4.266, 1.364, 6.462], [8.49, 2.088, 6.831], [3.159, 6.142, 5.806], [2.283, 10.496, 5.49], [5.026, 0.07, 9.952], [1.256, 4.935, 11.501], [1.631, 2.583, 10.114], [5.268, 3.284, 10.27], [9.384, 10.019, 6.451], [2.674, 8.983, 6.004], [4.204, 9.258, 6.582], [2.622, 1.268, 6.474], [8.585, 3.684, 6.488], [8.774, 4.814, 7.668], [2.877, 6.382, 7.393], [2.272, 1.144, 9.637], [6.706, 0.15, 6.255], [2.934, 7.616, 5.122], [1.292, 8.655, 6.836], [0.648, 0.028, 12.779], [8.154, 0.487, 6.982], [1.854, 2.555, 5.896], [8.405, 8.782, 10.663], [3.21, 4.651, 9.283], [2.931, 9.23, 12.401], [7.783, 2.816, 9.626], [9.471, 7.399, 7.054], [4.202, 3.818, 13.306], [7.084, 4.106, 5.897], [5.288, 5.905, 10.336], [10.045, 1.117, 12.241], [6.213, 0.818, 10.77], [4.97, 7.526, 12.401], [10.009, 3.853, 5.641], [5.543, 4.683, 8.044], [2.762, 6.994, 11.036], [9.799, 6.336, 11.125], [8.444, 7.15, 10.759], [5.251, 4.975, 12.8], [1.458, 9.556, 11.776], [2.164, 1.002, 8.034], [5.745, 6.204, 11.856], [2.068, 5.464, 8.457], [0.34, 2.59, 12.216], [3.793, 1.098, 10.094], [5.079, 2.76, 14.105], [8.352, 6.4, 7.686], [6.032, 5.204, 6.57], [10.206, 9.215, 8.828], [9.386, 3.304, 23.233], [1.88, 10.165, 22.614], [9.723, 1.662, 21.18], [4.603, 6.511, 19.355], [7.072, 0.723, 18.059], [3.578, 4.992, 17.049], [3.323, 8.565, 23.063], [7.357, 6.617, 19.7], [7.685, 4.481, 21.343], [8.744, 8.26, 19.657], [9.965, 8.649, 24.878], [5.97, 3.714, 22.079], [1.911, 1.57, 24.539], [3.092, 1.529, 22.876], [5.924, 9.688, 17.765], [5.063, 5.729, 22.072], [5.516, 2.107, 18.989], [4.14, 3.347, 23.029], [8.698, 1.386, 23.028], [0.562, 10.488, 20.802], [0.074, 8.412, 20.739], [6.822, 4.721, 23.774], [5.957, 10.412, 22.003], [9.386, 3.745, 19.127], [9.777, 6.999, 22.992], [7.224, 7.712, 24.804], [5.948, 6.585, 23.853], [5.714, 9.262, 15.72], [9.891, 10.14, 22.738], [1.516, 3.521, 22.74], [1.992, 8.617, 24.693], [6.783, 1.916, 22.544], [7.795, 8.511, 17.723], [0.637, 6.891, 24.453], [1.734, 6.78, 22.754], [2.047, 1.66, 21.109], [5.87, 7.249, 20.824], [2.598, 5.097, 21.063], [1.903, 4.996, 24.762], [2.452, 1.19, 18.445], [8.213, 5.277, 17.506], [1.053, 3.827, 15.963], [8.939, 1.569, 18.848], [2.098, 9.921, 19.388], [8.731, 5.208, 22.994], [3.519, 2.813, 18.801], [0.649, 3.278, 20.73], [3.13, 4.522, 14.323], [0.98, 6.54, 20.771], [3.034, 5.141, 23.054], [0.523, 3.353, 24.434], [0.58, 1.617, 19.15], [8.393, 8.508, 23.399], [9.907, 1.388, 24.721], [3.315, 8.231, 19.19], [7.457, 9.034, 21.041], [7.392, 2.413, 19.817], [7.39, 10.302, 23.397], [3.406, 4.85, 19.211], [9.927, 5.179, 24.774], [9.426, 10.172, 19.361], [5.408, 8.356, 22.616], [7.426, 6.878, 22.407], [3.16, 8.094, 21.159], [3.953, 6.732, 24.114], [4.319, 10.489, 23.301], [5.301, 3.982, 20.16], [5.324, 8.93, 19.547], [7.368, 4.499, 19.285], [4.988, 1.161, 20.797], [1.342, 4.288, 19.127], [0.699, 10.238, 24.327], [10.084, 5.23, 17.863], [9.633, 4.066, 9.927], [10.321, 5.027, 21.434], [0.419, 2.059, 15.634], [10.12, 7.165, 16.535], [2.403, 5.5, 15.734], [9.926, 6.538, 19.257], [8.891, 1.142, 13.325], [7.025, 1.88, 13.802], [3.934, 8.776, 15.334], [1.812, 1.135, 16.54], [6.177, 3.65, 17.841], [4.447, 0.58, 17.963], [7.515, 6.931, 15.205], [9.539, 1.88, 16.875], [7.328, 6.554, 11.794], [3.929, 6.908, 15.075], [2.065, 6.719, 18.992], [7.784, 3.196, 14.808], [8.65, 8.153, 15.933], [6.389, 4.871, 15.803], [7.101, 2.844, 12.135]]}, "structure_after_r2SCAN": {"cell_angstrom": [10.5, 10.5, 30.0], "elements": "O O Si Si Si O O O Si O O Si O O Si O Si O Si Si O O O O O Si O Si O O O O Si O Si Si O O Si O O O O Si O O O O O O Si O O Si O O O O O O Si O Si O Si Si O O O Si Si O O O O O O O Hf O O Hf O Hf O Hf Hf O Hf O Hf Hf O O Hf O O O Hf O O O O O O Hf O O Hf O O Hf O O Hf O Hf O Hf O Hf Hf Hf O Hf O Hf O O O Hf O O O O O O O O O Hf O O Hf Te Sr O Te O Te O O Te Te O O O O O O O O O Te Sr O", "tags": "1110001110011001101110100001111000000010001001111010111100111110101110002211112111212211122112112221222112211121111121111221221112121211221111121111111111111111111111", "positions_angstrom": [[4.604, 9.081, 10.41], [9.531, 0.673, 10.745], [1.037, 6.671, 10.94], [5.177, 0.056, 6.861], [10.236, 8.836, 7.247], [8.065, 0.122, 8.56], [2.967, 3.391, 12.454], [1.607, 10.405, 10.349], [6.621, 2.44, 10.594], [1.141, 4.42, 7.641], [4.697, 5.555, 5.68], [1.623, 3.456, 11.592], [3.642, 8.929, 17.379], [2.021, 5.082, 5.276], [1.091, 3.98, 6.074], [0.694, 8.221, 11.531], [3.783, 8.186, 11.506], [6.965, 6.523, 6.824], [9.041, 9.99, 9.713], [4.827, 4.62, 9.482], [1.024, 6.35, 9.3], [5.476, 10.496, 8.424], [8.063, 6.649, 9.243], [4.266, 1.364, 6.462], [8.49, 2.088, 6.831], [3.159, 6.142, 5.806], [2.283, 10.496, 5.49], [5.041, 0.076, 9.959], [1.194, 5.008, 11.456], [1.702, 2.624, 10.153], [5.241, 3.303, 10.304], [9.384, 10.019, 6.451], [2.674, 8.983, 6.004], [4.204, 9.258, 6.582], [2.622, 1.268, 6.474], [8.585, 3.684, 6.488], [8.774, 4.814, 7.668], [2.877, 6.382, 7.393], [2.292, 1.18, 9.642], [6.706, 0.15, 6.255], [2.934, 7.616, 5.122], [1.292, 8.655, 6.836], [0.679, 0.108, 12.753], [8.154, 0.487, 6.982], [1.854, 2.555, 5.896], [8.364, 8.821, 10.643], [3.209, 4.666, 9.285], [2.933, 9.274, 12.39], [7.69, 2.836, 9.516], [9.471, 7.399, 7.054], [4.256, 3.814, 13.372], [7.084, 4.106, 5.897], [5.284, 5.916, 10.334], [10.041, 1.168, 12.249], [6.221, 0.836, 10.765], [4.928, 7.5, 12.417], [10.009, 3.853, 5.641], [5.543, 4.683, 8.044], [2.744, 7.038, 11.022], [9.782, 6.422, 11.104], [8.41, 7.198, 10.749], [5.278, 4.956, 12.792], [1.468, 9.611, 11.762], [2.164, 1.002, 8.034], [5.729, 6.203, 11.864], [2.068, 5.464, 8.457], [0.271, 2.671, 12.15], [3.812, 1.104, 10.09], [5.041, 2.506, 13.767], [8.352, 6.4, 7.686], [6.032, 5.204, 6.57], [10.206, 9.215, 8.828], [9.27, 3.708, 23.458], [1.765, 10.568, 22.839], [9.581, 2.059, 21.387], [4.484, 6.896, 19.573], [6.975, 1.109, 18.265], [3.11, 5.333, 17.303], [3.207, 8.968, 23.287], [7.241, 7.022, 19.923], [7.566, 4.88, 21.559], [8.63, 8.649, 19.876], [9.849, 9.052, 25.102], [5.855, 4.124, 22.309], [1.795, 1.973, 24.764], [2.976, 1.932, 23.101], [5.816, 10.086, 17.973], [4.945, 6.136, 22.297], [5.385, 2.514, 19.202], [4.024, 3.75, 23.253], [8.582, 1.789, 23.253], [0.432, 10.86, 21.028], [-0.058, 8.79, 20.966], [6.706, 5.124, 23.998], [5.84, 10.826, 22.244], [9.256, 4.141, 19.374], [9.661, 7.402, 23.216], [7.108, 8.115, 25.029], [5.832, 6.988, 24.077], [5.69, 9.558, 15.923], [9.776, 10.543, 22.962], [1.4, 3.924, 22.964], [1.876, 9.02, 24.917], [6.671, 2.314, 22.751], [7.701, 8.88, 17.921], [0.522, 7.294, 24.677], [1.619, 7.184, 22.979], [1.906, 2.051, 21.326], [5.746, 7.656, 21.056], [2.488, 5.497, 21.284], [1.788, 5.399, 24.987], [2.328, 1.592, 18.732], [8.14, 5.623, 17.73], [1.033, 4.083, 15.711], [8.809, 1.973, 19.08], [1.976, 10.307, 19.632], [8.615, 5.612, 23.218], [3.377, 3.221, 19.064], [0.494, 3.658, 20.995], [3.695, 4.458, 14.776], [0.858, 6.919, 20.999], [2.919, 5.544, 23.278], [0.407, 3.756, 24.658], [0.454, 2.028, 19.366], [8.278, 8.911, 23.624], [9.791, 1.791, 24.945], [3.202, 8.632, 19.413], [7.342, 9.443, 21.251], [7.258, 2.822, 20.013], [7.275, 10.705, 23.621], [3.274, 5.268, 19.444], [9.812, 5.582, 24.998], [9.309, 10.569, 19.583], [5.292, 8.76, 22.84], [7.308, 7.289, 22.624], [3.091, 8.498, 21.378], [3.837, 7.135, 24.339], [4.203, 10.892, 23.525], [5.191, 4.386, 20.384], [5.232, 9.309, 19.728], [7.232, 4.925, 19.508], [4.857, 1.568, 21.018], [1.15, 4.741, 19.407], [0.583, 10.641, 24.551], [10.018, 5.55, 18.118], [9.467, 4.105, 10.101], [10.2, 5.429, 21.682], [0.296, 2.322, 15.823], [10.035, 7.529, 16.716], [2.437, 5.59, 15.642], [9.829, 6.907, 19.432], [8.943, 1.238, 13.378], [7.012, 1.924, 13.769], [3.98, 8.903, 15.548], [1.69, 1.548, 16.807], [6.002, 4.08, 18.043], [4.319, 0.958, 18.186], [7.49, 7.271, 15.385], [9.466, 2.454, 17.106], [7.308, 6.581, 11.78], [4.143, 7.038, 15.395], [1.955, 7.138, 19.243], [7.576, 3.332, 14.765], [8.576, 8.515, 16.15], [6.466, 5.172, 15.976], [7.225, 2.85, 12.068]]}, "run_times": ["melt and quench of 2 cells with the learned potential PET-MAD, 64 runs (166 atoms): 2,461 to 4,590 s each on 4 vCPUs (AMD EPYC, Intel Xeon).", "r²SCAN relaxation, 128 runs (166 atoms): 135 to 1,340 s each on 16 vCPUs (AMD EPYC, Intel Xeon).", "HSE06 single point, 3 runs (166 atoms): 553 to 999 s each on 16 vCPUs (AMD EPYC, Intel Xeon)."]}